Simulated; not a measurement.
{"material": "amorphous AlLuO₃ on Si", "family": "amorphous insulators on silicon, germanium and other cubic channels", "design": {"channel": "Si", "host": "Al", "guest": "Lu", "share": 0.5, "nitrogen": 0}, "what": "band alignment of amorphous AlLuO₃ and Si(001), as the mean of 10 stacks", "method": "A stack is periodic, with two abrupt interfaces on Si(001), and has no native oxide, interlayer, hydrogen or fixed charge. The insulator has just enough extra anions to take the electrons of the faces' cut bonds. The insulator was melted and quenched between the faces by the learned potential PET-MAD, with every mass set to 25 u, under restraints that keep the channel whole, its back bonds free of anions, the anions apart and the film unpolarised. Then r²SCAN relaxed it for up to about eight steps at one k-point, with the channel's inner planes held, and lined up the two sides by the potentials at their atoms. The insulator's edges are medians over 6 cells of the glass alone, which PET-MAD quenched and r²SCAN relaxed. They are from PBE0 with 1/ε∞ of exact exchange, in one snapshot of PET-MAD's zero-point and 300 K vibrations. The channel's edges are HSE06's at r²SCAN's lattice, with the valence edge raised as spin–orbit coupling raises r²SCAN's. The code is our DFT code, but for the channel's lattice and spin–orbit shift and the glass's ε∞, which are VASP's. The optical permittivity is from r²SCAN in VASP.", "check_against_measurements": {"summary": "This method failed its check, against internal photoemission from one group on 12 channels and photoemission from seven groups on silicon. Between channels, a change in the insulator's conduction edge over the channel's valence edge was 0.68 eV off (root mean square), where 0.5 was allowed and predicting no change gives 0.70. A change of insulator was 0.69 eV off for electrons, against 0.64, and 0.87 for holes, against 0.92. Without silica, both were about twice as far off as predicting no change. Against internal photoemission, the conduction edges of insulators other than silica lay 0.5 eV too low on silicon, on average, and 0.5 eV too high on germanium. Barriers for holes were 0.7 eV too high on average, and Al₂O₃'s and HfO₂'s on silicon 0.9 to 2.3 eV too high. Nine of the alloy channels weren't compared, SiGe among them. The channel's gap, which the barrier for electrons subtracts, is unchecked, as are the density, the permittivity and the bonds.", "properties": {}}, "caveats": ["The potential feels no long-range field, and it sets where the ions near the interface end up, and so the interface's dipole. Melting eight pairs again in r²SCAN moved their mean barriers by up to 0.7 eV, and the standard errors leave that out.", "A stack has a gap if r²SCAN gives it over 0.3 eV at its one k-point. The others are averaged in, and the mean is unsound if they are the majority.", "By our own rule, a cell is partly crystallised if its cations' strongest Bragg peak is over half a perfect crystal's. Glassy ones have 0.15 to 0.4 of it, and some lie between.", "The hybrid's gaps of these glasses can miss those of real films by about 2 eV either way. Silica's is 9.9 eV against a measured 8.9 (Afanas'ev and Stesmans, 2000)."], "against_photoemission": "This very pair wasn't compared. In the check's Al₂O₃ on Si, the insulator's conduction edge over the channel's valence edge is 1.37 eV below the median of 4 series of measurements (whose values span 0.6 eV), and the barrier for holes is 1.87 eV above the median of 6 series of measurements (whose values span 1.0 eV). In the check's Al₂Hf₂O₇ on Si, the insulator's conduction edge over the channel's valence edge is 0.76 eV below one group's measured value, and the barrier for holes is 1.77 eV above one group's measured value. In the check's AlLaO₃ on Si, the insulator's conduction edge over the channel's valence edge is within 0.1 eV of one group's measured value, and the barrier for holes is 0.36 eV above what follows from that group's gap of the insulator. In the check's LaLuO₃ on Si, the insulator's conduction edge over the channel's valence edge is 0.12 eV below one group's measured value, and the barrier for holes is 0.21 eV above what follows from that group's gap of the insulator. In the check's Lu₂O₃ on Si, the insulator's conduction edge over the channel's valence edge is 0.32 eV below one group's measured value, and the barrier for holes is 0.57 eV above what follows from that group's gap of the insulator. This design may miss by another amount.", "percent_of_stacks_with_a_gap": 90.0, "channel_gap_ev": 1.117, "values": {"electron_barrier_ev": 1.73, "hole_barrier_ev": 3.55, "insulator_gap_ev": 6.397, "density_g_cm3": 6.543, "optical_permittivity": 3.216}, "standard_errors_of_sampling": {"electron_barrier_ev": 0.149, "hole_barrier_ev": 0.138, "insulator_gap_ev": 0.07, "density_g_cm3": 0.086, "optical_permittivity": 0.035}, "standard_deviation_between_stacks_ev": 0.43, "with_the_glass_edges_from": {"r2scan": {"electron_barrier_ev": 1.029, "hole_barrier_ev": 1.995}, "hse06": {"electron_barrier_ev": 1.286, "hole_barrier_ev": 2.872}, "dielectric_dependent_pbe0_at_rest": {"electron_barrier_ev": 1.814, "hole_barrier_ev": 3.656}}, "partly_crystallised_but_counted_with_the_rest": {"stacks": "0 of 10", "cells_of_the_glass": "0 of 6"}, "definitions": "The barrier for holes is the channel's valence edge less the insulator's, and that for electrons is the insulator's conduction edge less the channel's. By our own rule, the glass's valence edge passes over one filled level for every 20 anions, which in oxides usually puts it 0.2 to 0.7 eV under the highest, and with nitrogen can put it further. Its conduction edge passes over up to as many empty levels that are spread over fewer than ten atoms.", "run_times": ["r²SCAN and HSE06 on the channel's crystal in our DFT code (8 atoms): 26 s on 16 vCPUs (Intel Xeon).", "melt, quench and vibrations of the glass with PET-MAD, 6 runs (110 atoms): 2,992 to 3,443 s each on 4 vCPUs (AMD EPYC).", "r²SCAN relaxation of the glass in our DFT code, 6 runs (110 atoms): 153 to 963 s each on 16 vCPUs (AMD EPYC, Intel Xeon).", "levels of the glass in our DFT code, once with HSE06 and twice with dielectric-dependent PBE0, 6 runs (110 atoms): 305 to 1,086 s each on 16 vCPUs (AMD EPYC, Intel Xeon).", "melt and quench of the insulator on the channel with PET-MAD, 10 runs (224 atoms): 840 to 2,180 s each on 16 vCPUs (AMD EPYC, Intel Xeon).", "r²SCAN relaxation of the stack in our DFT code, 10 runs (224 atoms): 108 to 184 s each on 16 vCPUs (AMD EPYC, Intel Xeon)."]}